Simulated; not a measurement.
{"property": "how strain changes a hop's barrier", "host": "crystalline InGaZnO4 with Ga and Zn ordered", "formula": "InGaZnO4", "defect": "an interstitial Ca", "symbol": "Ca_i", "method": "Plane-wave PAW DFT, in a supercell of 168 sites with one k-point away from Γ, Gaussian smearing of 0.01 eV and no symmetry, at 0 K and without vibrations, dispersion or spin–orbit coupling. The starts are the lowest form and the highest saddle of the lowest path for long-range travel that a search with elastic bands had found in r²SCAN, without strain and with an older build. r²SCAN relaxed the atoms to 0.005 eV/Å without strain, and to 0.01 at each strain of the series. The saddle, to twice those forces, came from a minimum-mode search that tested its curvature and order once but not its ends, and was mostly followed by relaxations across that mode and our own Newton steps along it. HSE06 and PBEsol each moved the atoms again, without strain. Each method has its own lattice and elastic constants, and its cutoff's middle is 570 eV in r²SCAN, 510 eV in HSE06 and 510 eV in PBEsol. Each relaxed cell was searched for lower electronic states. A strained one starts from the unstrained structure and magnetic order, so another form may come lower under strain. Dipoles come from the stress less the perfect supercell's, averaged over the defect's own symmetry. Charged formation energies have Kumagai and Oba's correction, with r²SCAN's static permittivity and its slope in the strain. Their dipoles take the band edge's own slope, in place of the program's estimated offset. A barrier is a plain difference of energies.", "known_error": "This kind missed its check against measurements. The main methods missed five measured migration volumes, all small, by 93% of their mean size on average. Only one was in a host with a gap, germanium, where r²SCAN has the right sign but over twice the size. No saddle's anisotropy was checked. A migration volume can depend on the supercell's size, mostly in oxides and Ge. In r²SCAN a larger supercell changed 13 of 77 migration volumes by over 10% and 0.5 Å³, with a median of 19% among those. Ten of them were among the 32 in oxides, and two among the five in Ge.", "definitions": "Strain and stress are positive in tension. The conventional cell's a lies along x and its b in the plane of x and y, and tensors are listed as xx, yy, zz, yz, xz and xy. The elastic dipole is minus the formation energy's slope in the strain, with the atoms' chemical potentials fixed. The relaxation volume is that energy's slope in the pressure, where 1 Å³ is 6.24 meV/GPa. It's the crystal's change of volume at a fixed number of sites. An atom's listed neighbours are only its nearest, and may leave out bonds that are over about a tenth longer. A charged defect's values depend on where its electrons go, and have the Fermi level tied to the valence band's top unless they name the conduction band. Where a strain splits either edge, dipoles and slopes take its mean. The barrier is the saddle's energy over the lowest form's, which needn't lie beside it, and leaves out the defect's formation. The migration dipole is the saddle's less the mean over the lowest form's orientations, and a positive migration volume means that pressure raises the barrier. Under biaxial strain the crystal is a film on the named plane with a free face, and under uniaxial stress a bar along the named direction with free sides, both by linear elasticity.", "notes": ["In its lowest form the added Ca has taken a site of Zn, and the lattice nearby has made room for the Zn that it ousted.", "Another path's top lay within 0.15 eV of this saddle, and could come lower under strain.", "This charge needn't be the stable one at a given Fermi level.", "Without strain, one such path runs only along one line, or any equivalent one, and the search found none as low that spreads further."], "host_crystal": {"space_group": "P2/m", "a_b_c_Å": {"r²SCAN": [5.758, 3.296, 8.828], "HSE06": [5.751, 3.292, 8.862], "PBEsol": [5.761, 3.3, 8.824]}, "β_in_r²SCAN_degrees": 103.1, "volume_per_atom_Å3": {"r²SCAN": 11.65, "HSE06": 11.67, "PBEsol": 11.67}, "bulk_modulus_GPa": {"r²SCAN": 176, "HSE06": 171, "PBEsol": 168}, "elastic_constants_in_r²SCAN_GPa": {"C11": 273, "C12": 148, "C13": 137, "C15": 7, "C22": 276, "C23": 134, "C25": -10, "C33": 220, "C35": 2, "C44": 71, "C46": -10, "C55": 70, "C66": 61}, "band_gap_eV": {"r²SCAN": 1.79, "HSE06": 3.03, "PBEsol": 1.14}, "gap_under_pressure_meV_per_GPa": {"r²SCAN": 19.7, "HSE06": 23.1, "PBEsol": 20.7}}, "lowest_form": {"charge": 2, "net_spin_μB": 0, "structure_in_r²SCAN": {"point_group_within_0.1_Å": "1", "in_words": "One Ca has 5 O at 2.14 to 2.31 Å and 1 Zn at 2.83 Å, and lies on a site of Zn, which in the perfect crystal has 5 neighbours at a mean 2.05 Å. One Zn lies between the sites, with 4 O at 1.89 to 2.06 Å, 1 In at 2.48 Å and 1 Zn at 2.65 Å. One In lies between the sites, with 4 O at 2.06 to 2.12 Å, 1 O at 2.31 Å and 1 Zn at 2.48 Å. A site of In, which in the perfect crystal has 6 neighbours at a mean 2.19 Å, is empty, with 1 O at 1.80 Å and 5 O at 2.17 to 2.51 Å from its middle. The host's other largest moves are O by 0.37 Å.", "nearest_atoms_Å": ["In -0.11 -0.24 -1.88", "Ca 0.75 1.32 2.18", "Zn -0.41 -0.68 0.54", "O 0.61 1.00 -0.07", "O 0.78 -2.12 0.24", "O -2.29 -0.40 0.36", "O -0.43 -0.55 2.46", "O -1.34 1.40 -2.01", "O 1.94 -0.44 -2.10", "O -1.20 -2.03 -1.89", "O -0.09 -0.36 -3.99", "O -0.41 3.07 2.58", "O 2.88 1.25 2.44", "O 0.57 1.22 4.48", "Zn 0.80 -2.21 2.34"]}, "Bader_charges_and_volumes_in_r²SCAN": "Ca +1.55 e and 11.6 Å³; Zn +1.21 e and 9.4 Å³; In +1.84 e and 11.9 Å³; the perfect host's Ga +1.97 e and 8.1 Å³; the perfect host's In +1.96 e and 11.7 Å³; the perfect host's O -1.32 e and 13.0 Å³; the perfect host's Zn +1.34 e and 9.9 Å³", "elastic_dipole_eV": {"r²SCAN": [26.8, 16.7, 42.8, 0.4, -1.8, -2.0], "HSE06": [25.9, 15.3, 41.5, 0.2, -1.1, -2.2], "PBEsol": [25.0, 15.8, 40.5, 0.3, -1.7, -1.7]}, "relaxation_volume_Å3": {"r²SCAN": 28.9, "HSE06": 29.6, "PBEsol": 28.0}, "relaxation_volume_with_the_Fermi_level_at_the_conduction_band_Å3": {"r²SCAN": 35.3, "HSE06": 36.9, "PBEsol": 34.7}}, "saddle": {"charge": 2, "net_spin_μB": 0, "structure_in_r²SCAN": {"point_group_within_0.1_Å": "m", "in_words": "One Ca lies between the sites, with 4 O at 2.11 to 2.16 Å, 1 In at 2.62 Å, 1 Ga at 2.81 Å and 2 Zn at 2.82 to 2.83 Å. One In lies between the sites, with 4 O at 2.01 to 2.03 Å, 1 Ca at 2.62 Å, 1 Ga at 2.84 Å and 2 Zn at 2.84 to 2.85 Å. A site of In, which in the perfect crystal has 6 neighbours at a mean 2.19 Å, is empty, with 5 O at 2.17 to 2.46 Å and 1 O at 2.65 Å from its middle. The host's other largest moves are O by 0.42 Å, Ga by 0.32 Å and Ga by 0.31 Å.", "nearest_atoms_Å": ["In 0.14 -0.02 -1.31", "Ca -0.15 0.02 1.30", "O 2.15 0.00 -1.22", "O -1.00 -1.67 -1.01", "O -0.98 1.65 -1.00", "O 0.17 0.00 -3.34", "O -0.16 0.00 3.41", "O -2.29 0.00 1.32", "O 1.08 1.78 1.12", "O 1.06 -1.76 1.11", "Ga -2.14 0.00 3.29", "Zn 1.02 1.77 3.17", "Zn 1.02 -1.77 3.16", "Zn -1.03 -1.78 -3.20", "Ga 2.13 0.00 -3.33", "Zn -1.01 1.78 -3.19"]}, "Bader_charges_and_volumes_in_r²SCAN": "Ca +1.46 e and 10.9 Å³; In +1.77 e and 12.7 Å³", "elastic_dipole_eV": {"r²SCAN": [27.3, 18.0, 41.9, 0.0, -2.9, 0.0], "HSE06": [25.9, 17.1, 41.3, 0.0, -2.0, 0.0], "PBEsol": [25.5, 17.3, 39.5, 0.0, -2.6, 0.0]}, "relaxation_volume_Å3": {"r²SCAN": 29.0, "HSE06": 29.9, "PBEsol": 28.1}, "relaxation_volume_with_the_Fermi_level_at_the_conduction_band_Å3": {"r²SCAN": 35.3, "HSE06": 37.3, "PBEsol": 34.8}}, "hop": {"largest_moves_between_its_ends": "Ca by (0.0, -3.3, 0.0) Å", "barrier_eV": {"r²SCAN": 1.49, "HSE06": 1.45, "PBEsol": 1.42}, "migration_dipole_eV": {"r²SCAN": [0.5, 1.3, -1.0, 0.0, -1.1, 0.0], "HSE06": [0.0, 1.8, -0.2, 0.0, -0.9, 0.0], "PBEsol": [0.5, 1.5, -1.0, 0.0, -1.0, 0.0]}, "migration_volume_Å3": {"r²SCAN": 0.0, "HSE06": 0.3, "PBEsol": 0.1}, "slopes_of_the_barrier": {"meV_per_%_of_biaxial_strain": {"(0 0 1)": {"r²SCAN": -29, "HSE06": -20, "PBEsol": -30}}, "meV_per_%_of_strain_under_uniaxial_stress": {"[1 0 0]": {"r²SCAN": -6, "HSE06": 3, "PBEsol": -5}}}, "classical_rates_with_an_assumed_prefactor_of_1e13_per_s": {"at_400_°C": {"log10_of_hops_per_s": {"r²SCAN": 1.8, "HSE06": 2.2, "PBEsol": 2.4}, "factor_at_1_GPa_of_pressure": {"r²SCAN": 1.0, "HSE06": 0.97, "PBEsol": 0.99}, "range_of_the_methods_in_decades": 0.6}}}, "agreement_of_the_methods": "Each of the defect's volumes and slopes has 3 methods. Of the 5 that aren't close to zero, they agree on every sign, and their range is a median 6% of the largest size.", "series_in_r²SCAN": {"hydrostatic_pressure": {"volume_change_%": [-1.5, 0.0, 1.5], "pressure_GPa": [2.74, 0.0, -2.53], "lowest_form": {"mean_distance_from_Ca_to_its_5_nearest_O_Å": [2.208, 2.22, 2.231]}, "saddle": {"mean_distance_from_Ca_to_its_4_nearest_O_Å": [2.134, 2.143, 2.153]}, "barrier_eV": [1.492, 1.494, 1.493]}, "biaxial_strain_on_(0 0 1)": {"strain_%": [-2.0, -1.0, 0.0, 1.0, 2.0], "stress_GPa": [-5.51, -2.65, 0.0, 2.46, 4.73], "volume_change_per_unit_strain": 0.77, "lowest_form": {"mean_distance_from_Ca_to_its_5_nearest_O_Å": [2.215, 2.217, 2.22, 2.222, 2.225]}, "saddle": {"mean_distance_from_Ca_to_its_4_nearest_O_Å": [2.141, 2.139, 2.143, 2.148, 2.154]}, "barrier_eV": [1.488, 1.511, 1.494, 1.456, 1.405]}, "uniaxial_stress_along_[1 0 0]": {"strain_%": [-1.0, 0.0, 1.0], "stress_GPa": [-1.65, 0.0, 1.64], "volume_change_per_unit_strain": 0.25, "lowest_form": {"mean_distance_from_Ca_to_its_5_nearest_O_Å": [2.218, 2.22, 2.221]}, "saddle": {"mean_distance_from_Ca_to_its_4_nearest_O_Å": [2.141, 2.143, 2.146]}, "barrier_eV": [1.492, 1.494, 1.483]}}, "run_times": ["r²SCAN relaxation and search for lower states of the perfect supercell, in the DFT code (168 atoms): 88 s on 16 vCPUs (AMD EPYC).", "r²SCAN relaxation and search for lower states, in the DFT code (169 atoms): 87 s on 16 vCPUs (AMD EPYC).", "r²SCAN relaxations and searches for lower states under strain of the perfect supercell, in the DFT code, 3 runs (168 atoms): 141 to 273 s each on 16 vCPUs (AMD EPYC).", "r²SCAN relaxations and searches for lower states under strain, in the DFT code (169 atoms): 607 s on 16 vCPUs (AMD EPYC).", "r²SCAN saddle search and search for lower states, in the DFT code (169 atoms): 374 s on 16 vCPUs (AMD EPYC).", "r²SCAN saddle searches and searches for lower states under strain, in the DFT code (169 atoms): 911 s on 16 vCPUs (AMD EPYC).", "HSE06 relaxation and search for lower states of the perfect supercell, in the DFT code (168 atoms): 39 s on one H100.", "HSE06 relaxation and search for lower states, in the DFT code (169 atoms): 37 s on one H200.", "HSE06 saddle search and search for lower states, in the DFT code (169 atoms): 32 s on one H200.", "PBEsol relaxation and search for lower states of the perfect supercell, in the DFT code (168 atoms): 95 s on 8 vCPUs (AMD EPYC).", "PBEsol relaxation and search for lower states, in the DFT code (169 atoms): 91 s on 8 vCPUs (AMD EPYC).", "PBEsol saddle search and search for lower states, in the DFT code (169 atoms): 114 s on 8 vCPUs (AMD EPYC)."]}